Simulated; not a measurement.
{"formula": "La6SiSe2S3", "space_group": "C2/m", "property": "electric field gradients and quadrupole couplings", "method": {"name": "r²SCAN+rVV10", "program": "dft", "known_error": "In our tests on 74 crystals, 83 quadrupole couplings of various elements lay typically 10% from the measured ones, and within 25% four times in five, though small ones can be far off."}, "notes": ["The gradients are for atoms at rest. Vzz is the tensor's principal value of largest size. A coupling is the size of eQVzz/h, for the isotope's tabulated quadrupole moment Q (Stone, IAEA, INDC(NDS)-0833, 2021). A site's number counts its element's sites in the structure's order."], "caution": "Some of these results are doubtful; see the notes after them.", "structure": {"cell": {"a": 18.486, "b": 4.255, "c": 8.48, "beta": 102.97}, "sites": [["La", "4i", 0.1619, 0, 0.5907], ["La", "4i", 0.1652, 0, 0.0738], ["La", "4i", 0.4983, 0, 0.248], ["Si", "2a", 0, 0, 0], ["Se", "4i", 0.3309, 0, 0.6631], ["S", "2c", 0, 0, 0.5], ["S", "4i", 0.3324, 0, 0.1683]], "relaxed_in": "r²SCAN+rVV10", "starting_structure": "a calculated one from the Alexandria database"}, "values": {"sites": {"La1": {"Vzz_1e21_V_per_m2": 0.58, "asymmetry": 0.29, "Vzz_axis": "at 80° to its shortest bond (to S)", "isotope": "139La", "quadrupole_coupling_size_MHz": 2.87, "highest_NQR_line_MHz": 0.609}, "La2": {"Vzz_1e21_V_per_m2": -6.12, "asymmetry": 0.0, "Vzz_axis": "along its bonds to S and Si", "isotope": "139La", "quadrupole_coupling_size_MHz": 30.5, "highest_NQR_line_MHz": 6.53}, "La3": {"Vzz_1e21_V_per_m2": 6.34, "asymmetry": 0.27, "Vzz_axis": "along its bonds to S and Se", "isotope": "139La", "quadrupole_coupling_size_MHz": 31.6, "highest_NQR_line_MHz": 6.72}, "Si": {"Vzz_1e21_V_per_m2": 0.28, "asymmetry": 0.27}, "Se": {"Vzz_1e21_V_per_m2": -1.26, "asymmetry": 0.62}, "S1": {"Vzz_1e21_V_per_m2": 0.95, "asymmetry": 0.11, "isotope": "33S", "quadrupole_coupling_size_MHz": 1.59, "highest_NQR_line_MHz": 0.798}, "S2": {"Vzz_1e21_V_per_m2": -0.52, "asymmetry": 0.97, "isotope": "33S", "quadrupole_coupling_size_MHz": 0.873, "highest_NQR_line_MHz": 0.5}}}, "ground_state": {"method": "r²SCAN+rVV10", "program": "dft", "energy_above_hull_meV_per_atom": 18, "magnetic_order": "none"}, "notes_on_the_results": {"notes": ["At La1, a coarser mesh of k-points changes the gradient by 18%.", "At Si, Se, S1 and S2, a coarser mesh of k-points may change the gradient by up to a quarter, or by 0.04 × 10²¹ V/m² where it is small.", "Where the asymmetry is near 1, Vzz's sign and axis say little."]}, "run_times": {"this_property": ["r²SCAN+rVV10 single point with electric field gradients, 2 runs (12 atoms): 19 s (288 k-points) and 30 s (648 k-points) on 16 vCPUs (AMD EPYC)."]}}